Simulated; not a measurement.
{"formula": "Hf4TaZn3", "space_group": "P4/mmm", "property": "orbital make-up of the electronic states", "method": {"name": "r²SCAN, with Löwdin's projections of the states", "program": "our DFT code", "known_error": "In our tests on 61 crystals, our DFT code and VASP agreed within 0.05 eV on a centre and 1 point on a share nine times in ten, but another choice of orbitals often changes a share by 10 to 60% of itself, and typically moves a centre by 0.1 eV, or by 0.3 for an early metal's d and 0.7 for a metal's p."}, "notes": ["Our DFT code projects the states on free atoms' orbitals, made orthogonal by Löwdin's method, and our own script averages over energy, so counts and shares are approximate.", "A shell's centre is the mean energy of the middle 80% of its filled states, over all its element's atoms, and its marks are the means around their 10% and 90% points. Its count includes its share of the bonds, so a formally empty shell has one too.", "In our tests against measurement (in arXiv:1505.05245 and arXiv:2007.11150), r²SCAN put the d states of Zn and Cd 1.6 to 3.2 eV too high.", "Energies are from the Fermi level, and states are counted down to −17 eV. A shell may have gaps between its marks, so its centre is a mean and needn't be a level. Weight in a distant band can pull a mark far out, and the centre too.", "Densities of states are of both spins, and are converged to about 5%, except beside narrow peaks and in dips. Those at the Fermi level are averaged over about 0.1 eV, so beside a steep edge they take in its tail.", "The rest of the states lies in shells that aren't named, such as most elements' outer s, or in no orbital, as between the atoms. Most metals' empty p shells aren't projected on, so their neighbours' counts and shares take in part of that weight.", "These states are calculated without spin–orbit coupling, which would split Hf 5d and Ta 5d."], "caution": "The crystal's structure or ground state is in some doubt; see the notes after the results.", "values": {"filled_shells": {"Hf 5d": {"electrons_per_atom": 3.4, "centre_eV": -1.89, "lower_mark_eV": -5.1, "upper_mark_eV": -0.4}, "Ta 5d": {"electrons_per_atom": 4.0, "centre_eV": -1.65, "lower_mark_eV": -3.4, "upper_mark_eV": -0.4}, "Zn 3d": {"electrons_per_atom": 9.9, "centre_eV": -7.36, "lower_mark_eV": -7.6, "upper_mark_eV": -7.2}}, "states_at_the_fermi_level_per_eV_per_atom": 0.64, "mean_states_per_eV_per_atom_in_ranges_from_the_fermi_level": {"−1.5 to 0 eV": 0.85, "−0.3 to 0 eV": 0.65, "0 to 0.3 eV": 0.6, "0 to 1.5 eV": 0.6}, "shares_at_the_fermi_level_percent": {"Hf 5d": 62, "Ta 5d": 18, "Zn 3d": 1, "the rest": 19}, "states_at_the_fermi_level_per_eV_per_atom_of_its_element": {"Hf 5d": 0.8, "Ta 5d": 0.92, "Zn 3d": 0.015}}, "structure": {"cell": {"a": 3.278, "c": 13.692}, "sites": [["Hf", "2g", 0, 0, 0.134], ["Hf", "2g", 0, 0, 0.3789], ["Ta", "1c", 0.5, 0.5, 0], ["Zn", "1d", 0.5, 0.5, 0.5], ["Zn", "2h", 0.5, 0.5, 0.2583]], "relaxed_in": "r²SCAN", "starting_structure": "a calculated one from the Alexandria database"}, "ground_state": {"method": "r²SCAN", "program": "our DFT code", "energy_above_hull_meV_per_atom": 47, "magnetic_order": "antiferromagnetic"}, "notes_on_the_results": {"notes": ["Within 1.5 eV of the Fermi level the density of states, per eV and atom and averaged over about 0.1 eV, is highest (1.22) at −0.70 eV. It stays above half of that from −0.97 to +0.03 eV. Within 1.5 eV of the Fermi level it is lowest (0.42) at +0.40 eV.", "The remaining notes are on the crystal's structure and ground state.", "Only some starts reach its moments, and DFT often gives such a metal moments that the real one lacks, so this one's may not be real."]}, "run_times": {"this_property": ["Our DFT code, r²SCAN single point with density of states (16 atoms, 192 k-points, 980-point k-mesh for the density of states, spin-polarised): 63 s on 16 vCPUs (AMD EPYC)."]}}